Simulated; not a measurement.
{"series": "The residual resistivity of IrSi (MnP type) with vacancies on sites of Ir", "what_changes": "their number", "about": "These values are gathered from the members' own records, and the series may have further members that aren't given here. A pair of members is compared in the methods that have both. The methods disagree on it if two put it in opposite orders, each by more than any stated margin, and it's otherwise too close to tell if one is within that margin. Signs are counted likewise. A percentage is null where the mean size is within the margin. Agreement between methods doesn't show that they're right.", "quantities": [{"quantity": "the residual resistivity, in µΩ·cm", "methods_and_checks": ["The Kubo–Greenwood formula on plane-wave DFT in VASP, with our own extrapolation from an added scattering rate η to none, in three random supercells of about 200 sites, with their atoms at rest after relaxations by a learned potential and then PBEsol. The cells' scatter leaves a value unsure by several per cent or more, in all the methods alike, so close members' order is unsure. We didn't calculate whether a crystal would hold so much disorder. We compared about 680 of our results with about 3 defects for each 100 sites, in PBEsol, with the dilute limit by another method and program, which they needn't match exactly. In hosts with ample carriers, about 530 defects with no spin gave a median of 0.99 times that limit, with four fifths between 0.78 and 1.22 times, and all between 0.3 and 2.5. Another 70 weak scatterers, whose limit is under 5 µΩ·cm, gave 0.8 to 2.3 times, and 34 that were run with spin 0.2 to 1.9. In semimetals and other hosts with few carriers, 46 gave 0.1 to 3.3 times. That leaves out the cases that we call unresolved and ten whose guests lay in another place, and no larger amount was compared. The functionals share these errors, so their spread is no bound on them. This method narrowly passed its lab check on crystals. r²SCAN (or PBEsol, for three with moments) was off by a factor of 1.32 on average, where our limit for passing is 1.35, against the measured residual resistivities of 21 crystals with 2 to 26% of vacancies or solutes. It gave 0.6 to 1.3 times the measured value, but 3.5 times for one nitride whose perfect crystal is unstable. It put in the right order all ten pairs that differ only in amount, and whose measured values differ by over 20%. None had interstitials or exchanged atoms, and none was of NiAl, TiN, Ru, Mo, Rh or Ir."], "members": [{"member": "3.0 for each 100 of all its sites, which is 6% of its Ir sites", "note": "In our other runs, in r²SCAN and PBEsol, this crystal distorted throughout a point defect's cell, so part of the value may come from the host's own distortion.", "r²SCAN": 132.0, "PBEsol": 126.0, "LDA": 124.0}, {"member": "6.0 for each 100 of all its sites, which is 12% of its Ir sites", "note": "In r²SCAN, PBEsol and LDA the cells differ so much that the value is over 15% unsure. Above about 300 µΩ·cm, localisation and the functionals' too small gaps matter, so the true value may be far higher. In our other runs, in r²SCAN and PBEsol, this crystal distorted throughout a point defect's cell, so part of the value may come from the host's own distortion.", "r²SCAN": 305.0, "PBEsol": 283.0, "LDA": 278.0}, {"member": "12.0 for each 100 of all its sites, which is 24% of its Ir sites", "note": "In r²SCAN and PBEsol the cells differ so much that the value is over 15% unsure. Above about 300 µΩ·cm, localisation and the functionals' too small gaps matter, so the true value may be far higher. In our other runs, in r²SCAN and PBEsol, this crystal distorted throughout a point defect's cell, so part of the value may come from the host's own distortion. A cell changed its shape by 6%, which a film's surroundings might not allow.", "r²SCAN": 635.0, "PBEsol": 556.0, "LDA": 542.0}], "agreement": {"margin": 2.0, "all methods": {"on_each_member's_sign": {"agree": 3, "disagree": 0}, "on_each_pair's_order": {"agree": 3, "disagree": 0}}, "PBEsol against r²SCAN": {"on_each_member's_sign": {"agree": 3, "disagree": 0}, "on_each_pair's_order": {"agree": 3, "disagree": 0}, "mean_difference": -35.7, "mean_absolute_difference_as_percent_of_the_mean_size": 10.0, "mean_absolute_difference_in_changes_between_members_as_percent_of_their_mean_size": 14.5}, "LDA against r²SCAN": {"on_each_member's_sign": {"agree": 3, "disagree": 0}, "on_each_pair's_order": {"agree": 3, "disagree": 0}, "mean_difference": -42.7, "mean_absolute_difference_as_percent_of_the_mean_size": 11.9, "mean_absolute_difference_in_changes_between_members_as_percent_of_their_mean_size": 16.9}}}]}